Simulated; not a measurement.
{"reaction": "GeH3(NHtBu) → GeH3(NH2) + Me2C=CH2", "what": "Loss of an alkene from NHtBu in (tert-butylamino)germane, in the gas", "ligands": {"NHtBu": "tert-butylamido", "NH2": "amido"}, "about": "Each species is calculated as one uncharged molecule in vacuum, in its lowest form found, whatever its form in a real solid, liquid or vapour. Molecules are chosen to fill series, and some have never been made.", "series": ["Loss of an alkene from NHtBu in MH3(NHtBu), in the gas", "Loss of an alkene from X in GeH3X, in the gas", "Loss of an alkene from NHtBu in Ge(NHtBu)Z3, in the gas"], "method": {"program": "The DFT code, in Gaussian basis sets, with all electrons and scalar relativity (X2C).", "structures": "Shapes, conformers and spins were searched with the learned potential OrbMol-v2. The lowest few of each spin were then relaxed in PBE0-D3(BJ), which also gave the harmonic vibrations. That used x2c-TZVPPall on C and H, and the energies' basis on other atoms.", "energies": "Single points on those structures, each with a search for lower electronic states, in x2c-TZVPPall (quadruple zeta from K on) with added diffuse functions, and with no counterpoise correction. Open shells are unrestricted, and so is a singlet where that lowers it. Each species has the spin that is lowest in ωB97M-V, which is the main method. ωB97M(2) is a double hybrid.", "CCSD(T)": "On restricted Hartree–Fock orbitals, in x2c-TZVPPall, plus MP2's change on going to x2c-QZVPPall with added diffuse functions. Hf to Hg instead have cc-pwCVTZ-PP and cc-pwCVQZ-PP, with core potentials. The valence is correlated, with any shells just under it, and the rest is frozen. It isn't extrapolated to a complete basis.", "thermal_terms": "An ideal gas at 1 bar, of rigid rotors with PBE0-D3(BJ)'s unscaled harmonic vibrations. The entropy of modes under about 100 cm⁻¹ is damped by Grimme's formula. Only one conformer counts, so entropies and free energies of floppy molecules are rough. All the methods share these terms, and the spin–orbit shift.", "charges_and_bond_orders": "Intrinsic charges and spin populations come from the DFT code's own form of intrinsic atomic orbitals, and bond orders are Wiberg–Mayer indices in similar orbitals.", "spin_orbit_coupling": "Only degenerate radicals' first-order lowering is counted, from their PBE0 orbitals, or for a free atom from the DFT code's built-in PBE atom."}, "check_against_measurements": "This kind of step is unchecked, as the check had no such case. On 16 measured enthalpies of reductive elimination (of H2, CH4, SiH4 or a halogen, mostly from groups 13 and 14), ωB97M-V is off by a mean of 11 kJ/mol (3.7%), and passes the marks that were set beforehand.", "check_of_the_search": "Of 139 random reactions that were searched again, with 2.5 times the effort and other random starts, 0 of 263 species and 2 of 32 saddles came out over 4 kJ/mol lower. The largest fall in a barrier was 41 kJ/mol (13%). The reaction enthalpies moved by a mean of 0.1 kJ/mol (0.04%). That leaves out 1 whose repeat hadn't ended.", "products_less_reactants": {"enthalpy_at_298_K_kJ_per_mol": {"ωB97M-V": 62.8, "PBE0-D3(BJ)": 68.0, "r²SCAN-D4": 61.3, "ωB97M(2)": 65.7, "CCSD(T)": 63.2}, "agreement": "The 5 values agree on its sign. They span 7 kJ/mol, or 11% of ωB97M-V's.", "its_parts_kJ_per_mol": {"ωB97M-V electronic energy": 72.1, "spin–orbit shift": 0.0, "PBE0-D3(BJ) zero-point energy": -12.8, "heating to 298 K": 3.5}, "PBE0-D3(BJ)_entropy_at_298_K_J_per_mol_K": 176, "ωB97M-V_Gibbs_energy_at_1_bar_kJ_per_mol": {"298 K": 10, "500 K": -26, "700 K": -62}, "D3(BJ)_dispersion's_part_of_PBE0's_value_kJ_per_mol": 15.1}, "barrier": {"path": "One step, in the reactant's spin, in which a hydrogen moves from the alkyl group's second carbon to the ligand's donor atom, whose bond to that group breaks. No other mechanism was searched, and one may be faster.", "search": "It's the lowest found in 16 tries with the learned potential OrbMol-v2, refined in PBE0-D3(BJ). Only the potential's own saddle, which lies close by, was followed downhill to both sides.", "check_against_measurements": "This kind of step is unchecked, as the check had no such case. A check on 9 measured activation energies (of β-hydride elimination from alkyls of B, Al and Ga, and of the decay of SiH4, Si2H6 and GeH4) missed its marks, as only 5 gave a saddle in PBE0. With ωB97M-V added for such saddles, 9 of the same cases give one, and ωB97M-V is off by a mean of 10 kJ/mol (6.3%), and most on Si2H6, whose saddle lies under its products. Its changes between like molecules are 83% off, and too few are clear for a verdict.", "from_the_separate_reactants_to_the_saddle_without_tunnelling": {"enthalpy_at_298_K_kJ_per_mol": {"ωB97M-V": 281.6, "PBE0-D3(BJ)": 271.0, "r²SCAN-D4": 264.3, "ωB97M(2)": 284.5, "CCSD(T)": 283.2}, "agreement": "The 5 values agree on its sign. They span 20 kJ/mol, or 7% of ωB97M-V's.", "its_parts_kJ_per_mol": {"ωB97M-V electronic energy": 298.5, "spin–orbit shift": 0.0, "PBE0-D3(BJ) zero-point energy": -17.0, "heating to 298 K": 0.2}, "PBE0-D3(BJ)_entropy_at_298_K_J_per_mol_K": 1, "ωB97M-V_Gibbs_energy_at_1_bar_kJ_per_mol": {"298 K": 281, "500 K": 281, "700 K": 281}, "D3(BJ)_dispersion's_part_of_PBE0's_value_kJ_per_mol": -0.9}, "saddle_in_PBE0-D3(BJ)": {"imaginary_wavenumber_cm⁻¹": 1074, "breaking": [{"bond": "C–H", "length_Å": 1.723, "order": 0.27}, {"bond": "N–C", "length_Å": 1.626, "order": 0.77}], "forming": [{"bond": "N–H", "length_Å": 1.13, "order": 0.59}], "moving_hydrogen's_intrinsic_charge_e": 0.3, "centre's_intrinsic_charge_e": 0.57, "atoms_Å": "Ge 0.000 0.000 0.000; H -1.044 -0.930 0.611; H 1.402 -0.593 0.108; H -0.347 0.350 -1.437; C 2.088 2.678 1.857; C 1.024 2.862 0.792; C 1.597 2.746 -0.605; C 0.070 3.982 0.961; N -0.035 1.642 0.971; H 2.600 1.713 1.785; H 2.837 3.464 1.749; H 1.656 2.774 2.856; H 2.135 1.808 -0.772; H 2.303 3.563 -0.757; H 0.811 2.845 -1.355; H 0.030 4.680 0.128; H 0.120 4.486 1.924; H -0.778 2.485 0.855; H -0.067 1.445 1.971"}}, "rates": {"method": "Transition-state theory for this one path, with no tunnelling or recrossing. It's capped where the step or its reverse would outrun the collisions of hard spheres 5 Å across. It's the forward rate alone, in the high-pressure limit, so a small molecule at a reactor's pressure can be far slower, and a surface far faster. The rates aren't checked against measurements, and an error of 10 kJ/mol changes one 8-fold at 300 °C. The methods share their entropies, whose error can be tenfold too, and isn't in the spread.", "200 °C": {"log10_of_the_rate_per_s": {"ωB97M-V": -18.0, "PBE0-D3(BJ)": -16.9, "r²SCAN-D4": -16.1, "ωB97M(2)": -18.3, "CCSD(T)": -18.2}, "spread_across_methods_in_powers_of_ten": 2.2, "in_ωB97M-V": {"set_by": "the saddle", "ΔH_kJ_per_mol": 282, "log10_of_the_prefactor_of_exp(−ΔH/RT)_per_s": 13.1}}, "300 °C": {"log10_of_the_rate_per_s": {"ωB97M-V": -12.5, "PBE0-D3(BJ)": -11.6, "r²SCAN-D4": -10.9, "ωB97M(2)": -12.8, "CCSD(T)": -12.7}, "spread_across_methods_in_powers_of_ten": 1.8, "in_ωB97M-V": {"set_by": "the saddle", "ΔH_kJ_per_mol": 282, "log10_of_the_prefactor_of_exp(−ΔH/RT)_per_s": 13.2}}, "400 °C": {"log10_of_the_rate_per_s": {"ωB97M-V": -8.6, "PBE0-D3(BJ)": -7.8, "r²SCAN-D4": -7.3, "ωB97M(2)": -8.9, "CCSD(T)": -8.8}, "spread_across_methods_in_powers_of_ten": 1.6, "in_ωB97M-V": {"set_by": "the saddle", "ΔH_kJ_per_mol": 282, "log10_of_the_prefactor_of_exp(−ΔH/RT)_per_s": 13.2}}}, "species": [{"species": "GeH3(NHtBu)", "name": "(tert-butylamino)germane", "formula": "C4H13GeN", "spin": "singlet", "starts_relaxed": {"by the learned potential": 24, "by DFT, until clearly higher": 1}, "in_PBE0-D3(BJ)": {"bonds_to_the_centre": [{"ligand": "H", "count": 2, "distances_Å": {"Ge–H": 1.527}, "bond_order": 0.96, "relaxed_force_constant_N_per_m": 270, "ligand's_intrinsic_charge_e": -0.09}, {"ligand": "H", "count": 1, "distances_Å": {"Ge–H": 1.539}, "bond_order": 0.91, "relaxed_force_constant_N_per_m": 252, "ligand's_intrinsic_charge_e": -0.13}, {"ligand": "NHtBu", "count": 1, "distances_Å": {"Ge–N": 1.835}, "bond_order": 0.91, "relaxed_force_constant_N_per_m": 321, "ligand's_intrinsic_charge_e": -0.3}], "angles_degrees": {"H–Ge–H": [108, 109, 111], "H–Ge–N": [105, 109, 114]}, "centre's_charge_e": {"intrinsic": 0.61, "Bader": 1.6}, "dipole_moment_D": 0.87, "highest_filled_level_eV": -6.57, "orbital_gap_eV": 6.3, "zero_point_energy_kJ_per_mol": 424.4, "entropy_at_298_K_J_per_mol_K": 389, "strongest_harmonic_infrared_bands_[cm⁻¹,km/mol]": [[857, 157], [1262, 96], [2089, 141], [2155, 227], [3116, 63]], "atoms_Å": "Ge 0.000 0.000 0.000; H -1.089 -0.926 0.538; H 1.381 -0.547 0.402; H -0.060 0.070 -1.525; C 1.669 2.518 1.790; C 0.588 2.747 0.733; C 1.233 2.874 -0.641; C -0.174 4.029 1.055; N -0.384 1.654 0.697; H 2.220 1.597 1.588; H 2.385 3.343 1.813; H 1.220 2.433 2.783; H 1.823 1.988 -0.889; H 1.909 3.731 -0.666; H 0.473 3.007 -1.411; H -0.936 4.217 0.298; H 0.501 4.886 1.099; H -0.671 3.946 2.025; H -0.866 1.575 1.582"}}, {"species": "GeH3(NH2)", "name": "aminogermane", "formula": "H5GeN", "spin": "singlet", "starts_relaxed": {"by the learned potential": 24, "by DFT, until clearly higher": 3}, "in_PBE0-D3(BJ)": {"bonds_to_the_centre": [{"ligand": "H", "count": 1, "distances_Å": {"Ge–H": 1.538}, "bond_order": 0.91, "relaxed_force_constant_N_per_m": 255, "ligand's_intrinsic_charge_e": -0.13}, {"ligand": "H", "count": 2, "distances_Å": {"Ge–H": 1.526}, "bond_order": 0.96, "relaxed_force_constant_N_per_m": 272, "ligand's_intrinsic_charge_e": -0.1}, {"ligand": "NH2", "count": 1, "distances_Å": {"Ge–N": 1.839}, "bond_order": 0.92, "relaxed_force_constant_N_per_m": 316, "ligand's_intrinsic_charge_e": -0.33}], "angles_degrees": {"H–Ge–H": [109, 111], "H–Ge–N": [107, 114]}, "centre's_charge_e": {"intrinsic": 0.65, "Bader": 1.6}, "dipole_moment_D": 1.08, "highest_filled_level_eV": -7.36, "orbital_gap_eV": 6.99, "zero_point_energy_kJ_per_mol": 128.3, "entropy_at_298_K_J_per_mol_K": 275, "strongest_harmonic_infrared_bands_[cm⁻¹,km/mol]": [[642, 102], [862, 77], [888, 120], [2097, 167], [2164, 211]], "atoms_Å": "Ge 0.000 0.000 0.000; H -0.265 -1.321 -0.742; H -1.312 0.769 0.130; H 0.593 -0.310 1.372; N 1.188 1.117 -0.851; H 0.873 1.419 -1.762; H 2.109 0.715 -0.960"}}, {"species": "Me2C=CH2", "name": "isobutene", "formula": "C4H8", "smiles": "C=C(C)C", "spin": "singlet"}], "run_times": ["search over shapes, conformers and spins, with the learned potential OrbMol-v2, 3 runs (7 to 19 atoms): 18 to 90 s each on 4 vCPUs (AMD EPYC, Intel Xeon).", "PBE0-D3(BJ) relaxations and vibrations, in the DFT code (19 atoms): 159 s on 8 vCPUs (AMD EPYC).", "single points in four functionals, with PBE0's charges and bond orders, in the DFT code, 2 runs (19 atoms): 85 to 132 s each on 8 vCPUs (AMD EPYC, Intel Xeon).", "PBE0-D3(BJ) relaxations and vibrations, in the DFT code, 2 runs (7 to 12 atoms): 16 to 69 s each on 4 vCPUs (AMD EPYC).", "single points in four functionals, with PBE0's charges and bond orders, in the DFT code, 2 runs (7 to 12 atoms): 41 to 53 s each on 4 vCPUs (AMD EPYC).", "CCSD(T) in a triple-zeta basis, and MP2 in a quadruple-zeta one, in the DFT code, 2 runs (19 atoms): 236 to 260 s each on 16 vCPUs (AMD EPYC).", "CCSD(T) in a triple-zeta basis, and MP2 in a quadruple-zeta one, in the DFT code, 2 runs (7 to 12 atoms): 5 to 16 s each on 8 vCPUs (AMD EPYC).", "search for the saddle point, with the learned potential OrbMol-v2 (19 atoms): 458 s on 4 vCPUs (AMD EPYC).", "PBE0-D3(BJ) saddle search and vibrations, in the DFT code (19 atoms): 123 s on 8 vCPUs (AMD EPYC)."]}